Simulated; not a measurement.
{"formula": "Sr5Ga2P6", "space_group": "Pbam", "property": "band gap", "method": {"name": "HSE06, without phonons or spin–orbit coupling, but for the values that name the coupling", "program": "dft", "known_error": "In our tests on 27 semiconductors to which it gave under 1 eV, HSE06 missed the measured gap by 0.2 eV on average."}, "notes": ["HSE06's band edges were sought on its k-mesh, at points where the ground state's bands lie at or near their edges, and where its own levels pointed to a narrower gap. So a place that symmetry doesn't fix is usually taken from those bands, and is only rough.", "Coordinates of k are in the reciprocal axes of the conventional cell."], "structure": {"cell": {"a": 11.736, "b": 13.356, "c": 4.13}, "sites": [["Sr", "2a", 0, 0, 0], ["Sr", "4g", 0.0818, 0.2581, 0], ["Sr", "4g", 0.1754, 0.5153, 0], ["Ga", "4h", 0.1813, 0.7127, 0.5], ["P", "4g", 0.1636, 0.8101, 0], ["P", "4h", 0.0093, 0.4161, 0.5], ["P", "4h", 0.1589, 0.1037, 0.5]], "relaxed_in": "r²SCAN+rVV10", "starting_structure": "a calculated one from the Alexandria database"}, "values": {"band_gap_eV": 0.73, "gap_type": "direct", "valence_top_at": "near k = (0, 0.37, 0)", "conduction_bottom_at": "near k = (0, 0.37, 0)", "least_direct_gap_eV": 0.73, "band_gap_with_spin_orbit_eV": 0.73}, "ground_state": {"method": "r²SCAN+rVV10", "program": "dft", "energy_above_hull_meV_per_atom": 18, "band_gap_eV": 0.32, "magnetic_order": "none"}, "notes_on_the_results": {"notes": ["Spin–orbit coupling doesn't change the gap in r²SCAN on this structure, and so is taken not to change HSE06's."]}, "run_times": {"this_property": ["HSE06 single point with band energies (26 atoms, 24 k-points, bands at 7 k-points): 25 s on 32 vCPUs (AMD EPYC).", "r²SCAN single point (26 atoms, 20 k-points): 17 s on 4 vCPUs (AMD EPYC).", "r²SCAN single point (26 atoms, 72 k-points): 13 s on 16 vCPUs (AMD EPYC).", "r²SCAN single point with band energies, 3 runs (26 atoms, 40 k-points): from 13 s (bands at 13 k-points) to 29 s (bands at 74 k-points) on 16 vCPUs (AMD EPYC), summing to 56 s.", "r²SCAN+SOC single point with band energies (26 atoms, 24 k-points, with a search for the band edges over many further k-points): 53 s on 16 vCPUs (AMD EPYC).", "Together these used 47 vCPU-minutes.", "Of these, the runs added for a study of the band edges with spin–orbit coupling (methods run: r²SCAN, r²SCAN+SOC) used 34 vCPU-minutes.", "A calculation may also rest on runs that weren't added for it."]}}